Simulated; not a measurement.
{"step": "CH2N* → HCN* + H*", "face": "TiSi(210)", "about": "Part of a network of reactions for the thermal atomic layer deposition of TiSi on itself. The slab was cut from the crystal at rev-vdW-DF2's lattice (a = 6.520, b = 3.632, c = 4.994 Å), and is 8.2 Å thick, with its lowest 56% of atoms held and Si outermost. In rev-vdW-DF2 it had the lowest surface energy of 38 endings of 9 low-index faces that aren't polar, each in its smallest cell, at chemical potentials midway between those of the film's equilibria with its two neighbouring solids. In rev-vdW-DF2's tests of this slab with Cl, CO and an adatom, a finer k-mesh than the energies' moved an energy of adsorption by up to 0.005 eV (0.3%), a wider cell (where the site was the same) by 0.006 eV (0.4%), and more held layers by 0.03 eV (1.6%), where the percentages are of those energies' mean size.", "method": "Plane-wave PAW DFT in our DFT code. rev-vdW-DF2 made the structures and vibrations, from starts that learned potentials proposed, and r²SCAN+rVV10, optB88-vdW and RPBE are single points on those structures. optB88-vdW is close kin to rev-vdW-DF2, so their agreement shows little, and RPBE has no dispersion, so it binds large fragments too weakly. A star marks what is adsorbed. Each fragment is alone in its cell on a clean face, where a film that grows is crowded and rough. Energies are electronic, with no zero-point energy unless they say so. The slab is Ti32Si32, with its lowest 36 atoms held, in a cell of 0.97 nm² by 25 Å, with a dipole correction. Its k-mesh is 2×2 shifted for structures and 3×3 shifted for energies, which are extrapolated from a Gaussian smearing of 0.2 eV. Each energy had a search for lower electronic states. rev-vdW-DF2's also tested for a magnet, and the other methods have spin only where it found one. Wavenumbers are with the slab held still, so by the reduced mass the stretch of a bond to one of its atoms is too low, by up to about half where that atom is much the lighter. Reactants and products are each at their lowest found, and apart, from runs that aren't among those timed here. Atoms count as bonded within 1.22 times the sum of their covalent radii plus 0.1 Å, and hollows of different stacking aren't told apart.", "search": "The learned potential PET-MAD began 18 scans and 40 guesses with the bonds half made, and refined the lowest, which it also tried at 24 other places. Another learned potential climbed from 32 copies of the lowest tops. DFT tried 4 of the lowest paths, and a lower one may exist. Moves between sites and conformers are taken to be faster than the step. One calculator jumped between all these structures, which is the likely cause of any warning on its trajectory's energy.", "known_errors": ["Against 15 barriers of small molecules on Ru, Rh, Ir and NiAl, derived from measurements (three are those of functionals that match molecular beams, one of them RPBE), the mean absolute error was 0.41 eV (46% of the mean size) in rev-vdW-DF2, 0.50 (55%) in r²SCAN+rVV10, 0.35 (39%) in optB88-vdW and 0.16 (18%) in RPBE. On average rev-vdW-DF2 put the 7 from the gas 0.56 eV (77%) too low, the 5 splittings on the surface 0.29 eV (31%) too low and the 3 recombinations 0.28 eV (22%) too high. In rev-vdW-DF2, 29 differences between them of over 0.2 eV (0.87 on average) were 58% off, and 86% had the right sign. So rev-vdW-DF2 missed our pass mark (0.2 eV and 25%, with differences under 50% off and 85% right in sign). RPBE met it. Trends between faces are barely tested. No measured case had a halogen, a precursor or a large ligand, or was on Mo or a silicide.", "A random 162 steps were searched again on PET-MAD alone, about three times as hard and from another seed. In rev-vdW-DF2 its top was over 0.1 eV lower (about 14% of a typical barrier) in 24, and that much higher in 11. Only 10 of the lower ones were converged saddles that lead to the products, and those were at most 0.5 eV lower.", "As a test of the program alone, VASP made r²SCAN+rVV10 single points on the same structures for 1099 steps of smaller fragments without spin. Its barriers differed from our DFT code's by a mean 0.004 eV (0.6% of their mean size), and by at most 0.03."], "outcome": "The top is a saddle that was converged on DFT's forces, with a negative curvature along its mode. DFT relaxations from its two sides gave the structures before and after it. Those could stop at 0.05 eV/Å, so either may be a shelf and no true minimum.", "top_above_the_reactants_eV": {"rev-vdW-DF2": 1.3, "r²SCAN+rVV10": 1.4, "optB88-vdW": 1.4, "RPBE": 1.41, "range": "0.11 eV, 8% of their mean size (0.10 eV without RPBE)"}, "reaction_energy_eV": {"rev-vdW-DF2": 0.5, "r²SCAN+rVV10": 0.51, "optB88-vdW": 0.59, "RPBE": 0.67, "range": "0.17 eV, 30% of their mean size (0.09 eV without RPBE)", "signs": "agree"}, "rates": {"about": "By transition-state theory, at kT/h over the highest in free energy of the top and the two sides, with no tunnelling, diffusion or count of equivalent paths. Where two fragments meet, a constant is per site, and is to be multiplied by both coverages. The adsorbate's atoms vibrate harmonically on a rigid slab, with imaginary modes and those under 50 cm⁻¹ raised to that, which understates the entropy of what is loosely bound.", "°C": [200, 300, 400], "forward": {"rev-vdW-DF2_zero_point_change_to_the_top_eV": -0.15, "rev-vdW-DF2_prefactor_over_the_top_at_300_°C_per_s": "5.7e+12", "log10_rate_constant_per_s": {"rev-vdW-DF2": [0.5, 2.7, 4.2], "r²SCAN+rVV10": [-0.6, 1.8, 3.5], "optB88-vdW": [-0.6, 1.8, 3.5], "RPBE": [-0.7, 1.7, 3.4], "range": [1.2, 1.0, 0.8], "range_without_RPBE": [1.1, 0.9, 0.7]}}, "backward": {"rev-vdW-DF2_zero_point_change_to_the_top_eV": -0.02, "rev-vdW-DF2_prefactor_over_the_top_at_300_°C_per_s": "8.5e+12", "log10_rate_constant_per_s": {"rev-vdW-DF2": [4.7, 6.2, 7.2], "r²SCAN+rVV10": [3.7, 5.3, 6.5], "optB88-vdW": [4.5, 6.0, 7.0], "RPBE": [5.3, 6.6, 7.6], "range": [1.6, 1.3, 1.1], "range_without_RPBE": [1.0, 0.9, 0.7]}}}, "in_rev-vdW-DF2": {"apart": {"CH2N*": "C to 1 Ti; N to 1 Si and 2 Ti", "HCN*": "C to 1 Si and 2 Ti; N to 1 Si and 2 Ti", "H*": "H to 1 Si and 2 Ti"}, "along_the_path": {"before": {"eV_against_the_top_on_the_structures_mesh": -0.44, "parting_C1–H3_Å": 1.14, "bonded": "C to 1 Si and 1 Ti; N to 1 Si and 2 Ti"}, "top": {"eV_against_the_top_on_the_structures_mesh": 0.0, "parting_C1–H3_Å": 1.58, "bonded": "C to 1 Si and 1 Ti; H to 1 Ti; N to 1 Si and 2 Ti"}, "after": {"eV_against_the_top_on_the_structures_mesh": -0.39, "parting_C1–H3_Å": 2.39, "bonded": "C to 1 Si and 1 Ti; H to 1 Si and 2 Ti; N to 1 Si and 2 Ti"}}, "at_the_top": {"bonds_to_the_slab_Å": {"C1–Si(s)": [1.96], "C1–Ti(s)": [2.27], "H3–Ti(s)": [1.81], "N4–Si(s)": [1.97], "N4–Ti(s)": [1.98, 2.15]}, "own_bonds_Å": {"C1–H2": 1.1, "C1–N4": 1.38}, "bader_charge_e": -1.95, "bader_charges_e": {"C1": -0.26, "H2": 0.07, "H3": -0.25, "N4": -1.51}, "work_function_eV": {"clean": 4.59, "with_it": 4.32}, "d_band_centre_of_the_bonded_atoms_when_clean_eV": 1.05, "largest_move_of_a_slab_atom_Å": 0.24, "wavenumbers_cm-1": "918i 293 310 405 456 551 643 915 1127 1164 1488 2992", "structure_Å": "C1 0.00 0.00 1.12; H2 -0.31 -0.04 2.18; H3 -1.44 -0.43 0.65; N4 0.46 1.20 0.62; Ti(s) -1.09 0.65 -0.76; Si(s) 0.77 -1.52 0.16; Si(s) 1.66 0.57 -0.81; Ti(s) 0.84 2.91 -0.29"}}, "run_times": ["a search for a fragment's poses with the learned potential PET-MAD (68 atoms): 108 s on 16 vCPUs (AMD EPYC).", "a search for a step's saddles with the learned potential PET-MAD (68 atoms): 360 s on 16 vCPUs (AMD EPYC).", "rev-vdW-DF2 search for a saddle and its ends in our DFT code, with the learned potential PET-MAD choosing the steps, 2 runs (68 atoms): 185 to 446 s each on 16 vCPUs (AMD EPYC).", "rev-vdW-DF2 relaxation of a slab in our DFT code (64 atoms): 52 s on 16 vCPUs (Intel Xeon).", "rev-vdW-DF2 single point on a slab in our DFT code, with a search for lower electronic states, 3 runs (64 to 68 atoms): 60 to 664 s each on 16 vCPUs (AMD EPYC, Intel Xeon).", "r²SCAN+rVV10 single point on a slab in our DFT code, with a search for lower electronic states, 2 runs (64 to 68 atoms): 110 to 346 s each on 16 vCPUs (AMD EPYC, Intel Xeon).", "optB88-vdW single point on a slab in our DFT code, with a search for lower electronic states, 2 runs (64 to 68 atoms): 42 to 72 s each on 16 vCPUs (AMD EPYC, Intel Xeon).", "RPBE single point on a slab in our DFT code, with a search for lower electronic states, 2 runs (64 to 68 atoms): 32 to 47 s each on 16 vCPUs (AMD EPYC, Intel Xeon).", "searches for saddles and their ends with a learned potential, and not DFT (68 atoms): 24 s on one shared H100.", "rev-vdW-DF2 force constants of an adsorbate by finite differences in our DFT code (68 atoms): 819 s on 16 vCPUs (Intel Xeon)."]}